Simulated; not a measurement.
{"formula": "CsRb2ZrCl8", "space_group": "P2/m", "property": "Bader charges", "method": {"name": "r²SCAN+rVV10, with Bader's analysis of the density", "program": "our DFT code", "known_error": "In our tests on over 100 crystals, our DFT code's and VASP's mean charges of an element differed by 0.01 e in the median, and by about 0.3 e at most, in perchlorates, where our DFT code's match a calculation with all the electrons."}, "notes": ["Sites are numbered by element in the order of the structure's list, and are given only where an element's atoms differ by 0.05 e or more.", "A Bader charge is not an oxidation state: in a salt it's usually smaller, and in an alloy it also counts how the atoms share the space.", "Our own script averages the atoms' charges, and gives any maximum of the density on a bond between two like atoms of a non-metal or metalloid to those atoms.", "The remaining notes are on the crystal's structure and ground state.", "r²SCAN+rVV10 can choose the wrong magnetic order, or give one to a crystal that really has none."], "caution": "The crystal's structure or ground state is in some doubt; see the notes after the results.", "structure": {"cell": {"a": 5.73, "b": 7.007, "c": 9.324, "beta": 107.1}, "sites": [["Cs", "1a", 0, 0, 0], ["Rb", "2n", 0.3571, 0.5, 0.689], ["Zr", "1c", 0, 0, 0.5], ["Cl", "2m", 0.3572, 0, 0.7286], ["Cl", "2n", 0.2315, 0.5, -0.0009], ["Cl", "4o", 0.1774, 0.2493, 0.3768]], "relaxed_in": "r²SCAN+rVV10", "starting_structure": "a calculated one from the Alexandria database"}, "values": {"mean_charges_e": {"Cs": 0.9, "Rb": 0.86, "Zr": 2.45, "Cl": -0.63}, "charges_of_unlike_sites_e": {"Cl1": -0.71, "Cl2": -0.43, "Cl3": -0.7}, "mean_basin_volumes_Å3": {"Cs": 39.6, "Rb": 25.5, "Zr": 11.6, "Cl": 31.6}}, "ground_state": {"method": "r²SCAN+rVV10", "program": "our DFT code", "energy_above_hull_meV_per_atom": 48, "magnetic_order": "antiferromagnetic"}, "notes_on_the_results": {"notes": ["The remaining notes are on the crystal's structure and ground state.", "Where a spin is spread over several atoms, as here, the gap in r²SCAN+rVV10 was typically about half of HSE06's in our tests."]}, "run_times": {"this_property": ["Our DFT code, r²SCAN+rVV10 single point with Bader charges (24 atoms, 120 k-points, spin-polarised): 74 s on 16 vCPUs (Intel Xeon)."]}}